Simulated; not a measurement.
{"formula": "RaPb4Se5", "space_group": "Immm", "property": "orbital make-up of the electronic states", "method": {"name": "r²SCAN+rVV10, with Löwdin's projections of the states", "program": "our DFT code", "known_error": "In our tests on 61 crystals, our DFT code and VASP agreed within 0.05 eV on a centre and 1 point on a share nine times in ten, but another choice of orbitals often changes a share by 10 to 60% of itself, and typically moves a centre by 0.1 eV, or by 0.3 for an early metal's d and 0.7 for a metal's p."}, "notes": ["Our DFT code projects the states on free atoms' orbitals, made orthogonal by Löwdin's method, and our own script averages over energy, so counts and shares are approximate.", "A shell's centre is the mean energy of the middle 80% of its filled states, over all its element's atoms, and its marks are the means around their 10% and 90% points. Its count includes its share of the bonds, so a formally empty shell has one too.", "Energies are from the valence-band top, and states are counted down to −17 eV. A shell may have gaps between its marks, so its centre is a mean and needn't be a level. Weight in a distant band can pull a mark far out, and the centre too.", "The shares of the highest filled and the lowest empty state are means over any states that are degenerate with them. Those within 0.3 eV can differ, since a flatter band nearby can outweigh that state.", "The rest of the states lies in shells that aren't named, such as most elements' outer s, or in no orbital, as between the atoms. Most metals' empty p shells aren't projected on, so their neighbours' counts and shares take in part of that weight.", "The empty d shell of Ra is projected on for the shares, and not for the counts.", "The d shell of Ra is wide enough to take in part of the neighbours' states, so its weight in the filled states can be too high.", "These states are calculated without spin–orbit coupling, which would split Pb 6p and Se 4p, and could mix or swap the make-up of the band edges.", "The remaining notes are on the crystal's structure and ground state.", "Nearly all the compounds of Ra from which the hull is built are copies of like elements' compounds, so a missing competing phase is likelier than usual.", "Without spin–orbit coupling, the gap in r²SCAN+rVV10 of a compound of Pb, Bi or Po can be far wider than the real one, as it is in PbTe and Bi₂Te₃.", "With spin–orbit coupling a gap in r²SCAN+rVV10 is usually too narrow, so it needn't be nearer the real one than the gap without."], "structure": {"cell": {"a": 4.417, "b": 6.303, "c": 22.273}, "sites": [["Ra", "2a", 0, 0, 0], ["Pb", "4i", 0, 0, 0.2035], ["Pb", "4i", 0, 0, 0.3971], ["Se", "2d", 0.5, 0, 0.5], ["Se", "4j", 0.5, 0, 0.1106], ["Se", "4j", 0.5, 0, 0.3031]], "relaxed_in": "r²SCAN+rVV10", "starting_structure": "a guess, made by putting other elements into another crystal's structure, with its cell estimated from like compounds, by learned potentials and a fit to DFT's volumes"}, "values": {"filled_shells": {"Pb 6s": {"electrons_per_atom": 2.0, "centre_eV": -7.31, "lower_mark_eV": -9.0, "upper_mark_eV": -1.8}, "Pb 6p": {"electrons_per_atom": 1.6, "centre_eV": null, "lower_mark_eV": null, "upper_mark_eV": -1.4}, "Se 4p": {"electrons_per_atom": 4.8, "centre_eV": -1.95, "lower_mark_eV": -4.6, "upper_mark_eV": -0.6}}, "shares_within_0.3_eV_of_the_valence_band_top_percent": {"Se 4p": 67, "Pb 6s": 22, "Pb 6p": 4, "Ra 6d": 4, "the rest": 2}, "shares_within_0.3_eV_of_the_conduction_band_bottom_percent": {"Pb 6p": 73, "Se 4p": 7, "Ra 6d": 1, "Pb 6s": 1, "the rest": 18}, "shares_of_the_highest_filled_state_percent": {"Se 4p": 68, "Pb 6s": 26, "Ra 6d": 4, "Pb 6p": 1, "the rest": 2}, "shares_of_the_lowest_empty_state_percent": {"Pb 6p": 69, "Se 4p": 6, "Ra 6d": 3, "the rest": 22}}, "ground_state": {"method": "r²SCAN+rVV10", "program": "our DFT code", "energy_above_hull_meV_per_atom": 28, "magnetic_order": "none"}, "notes_on_the_results": {"notes": ["Part of Pb 6p lies far down, among the s bands, which pull its lower mark down to −11.7 eV, and can pull its centre too, which comes out at −3.47 eV, so neither is given as a value."]}, "run_times": {"this_property": ["Our DFT code, r²SCAN+rVV10 single point with density of states, 2 runs (10 atoms, 6×6×6 k-mesh, 13×13×13 k-mesh for the density of states): 1.9 to 2.0 min each on 16 vCPUs (Intel Xeon).", "Of these, the runs added for the analysis of the shells (methods run: r²SCAN+rVV10) used 30 vCPU-minutes.", "Of these, the runs added for the analysis of the band edges (methods run: r²SCAN+rVV10) used 33 vCPU-minutes.", "A calculation may also rest on runs that weren't added for it."]}}